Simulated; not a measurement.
{"formula": "Sr3(BO3)2", "space_group": "R-3c", "property": "shifts of the vibrations at Γ with pressure", "method": {"name": "harmonic modes at Γ, from force constants by perturbation theory in r²SCAN, in cells with 2% less and more volume, with the shape and atoms relaxed", "program": "The DFT code, with our own scripts for the modes and their slopes", "known_error": "In our tests on 14 insulators without moments, half of 62 measured slopes, all under 10 cm⁻¹ per GPa, were met within 0.4, and nine in ten within 1.1."}, "notes": ["A Grüneisen parameter is −d ln ν/d ln V, and a slope is that times the frequency over the bulk modulus, both at zero pressure and 0 K.", "Under 50 cm⁻¹ neither a Grüneisen parameter nor a slope counts as a value, since a small error in the forces can change them much.", "In our tests, two codes' Grüneisen parameters differed by up to 0.15 for lines above 170 cm⁻¹, and mostly by up to 0.4 for those from 90 to 150, and none under 90 was compared. For a line near 90 cm⁻¹ that pressure softens fast, they were −5.9 and −4.4.", "Polar modes are taken at their transverse frequencies.", "The remaining notes are on the crystal's structure and ground state.", "The gap in r²SCAN is typically 20 to 30% too narrow, by our tests."], "values": {"highest_mode_slope_cm-1_per_GPa": 3.9, "highest_mode_gruneisen_parameter": 0.22, "least_gruneisen_parameter_of_modes_from_50_cm-1": -0.25, "modes": [{"frequency_cm-1": 48, "symmetry": "Eg", "allowed_in": "Raman", "gruneisen_parameter": null, "slope_cm-1_per_GPa": null, "kinetic_energy_and_motion": "Sr 79%, O 20%"}, {"frequency_cm-1": 93, "symmetry": "Eu", "allowed_in": "infrared", "gruneisen_parameter": 3.4, "slope_cm-1_per_GPa": 4.6, "kinetic_energy_and_motion": "Sr 87%"}, {"frequency_cm-1": 118, "symmetry": "A2u", "allowed_in": "infrared", "gruneisen_parameter": 2.9, "slope_cm-1_per_GPa": 4.9, "kinetic_energy_and_motion": "Sr 63%, O 29%"}, {"frequency_cm-1": 127, "symmetry": "A2g", "allowed_in": "neither Raman nor infrared", "gruneisen_parameter": 0.6, "slope_cm-1_per_GPa": 1.0, "kinetic_energy_and_motion": "Sr 98%"}, {"frequency_cm-1": 130, "symmetry": "A1g", "allowed_in": "Raman", "gruneisen_parameter": 1.1, "slope_cm-1_per_GPa": 2.0, "kinetic_energy_and_motion": "Sr 95%"}, {"frequency_cm-1": 135, "symmetry": "Eg", "allowed_in": "Raman", "gruneisen_parameter": 1.1, "slope_cm-1_per_GPa": 2.2, "kinetic_energy_and_motion": "O 52%, Sr 44%"}, {"frequency_cm-1": 162, "symmetry": "Eu", "allowed_in": "infrared", "gruneisen_parameter": 1.6, "slope_cm-1_per_GPa": 3.8, "kinetic_energy_and_motion": "Sr 92%"}, {"frequency_cm-1": 173, "symmetry": "Eg", "allowed_in": "Raman", "gruneisen_parameter": 0.64, "slope_cm-1_per_GPa": 1.6, "kinetic_energy_and_motion": "Sr 51%, O 44%"}, {"frequency_cm-1": 177, "symmetry": "A2u", "allowed_in": "infrared", "gruneisen_parameter": 1.34, "slope_cm-1_per_GPa": 3.4, "kinetic_energy_and_motion": "Sr 66%, O 28%"}, {"frequency_cm-1": 179, "symmetry": "A1u", "allowed_in": "neither Raman nor infrared", "gruneisen_parameter": 1.47, "slope_cm-1_per_GPa": 3.8, "kinetic_energy_and_motion": "O 70%, B 20%; shifts BO₃ groups"}, {"frequency_cm-1": 186, "symmetry": "Eg", "allowed_in": "Raman", "gruneisen_parameter": 1.15, "slope_cm-1_per_GPa": 3.1, "kinetic_energy_and_motion": "Sr 67%, O 33%"}, {"frequency_cm-1": 189, "symmetry": "A1u", "allowed_in": "neither Raman nor infrared", "gruneisen_parameter": 1.47, "slope_cm-1_per_GPa": 4.0, "kinetic_energy_and_motion": "Sr 86%"}, {"frequency_cm-1": 197, "symmetry": "A2g", "allowed_in": "neither Raman nor infrared", "gruneisen_parameter": 1.25, "slope_cm-1_per_GPa": 3.5, "kinetic_energy_and_motion": "Sr 97%"}, {"frequency_cm-1": 207, "symmetry": "Eg", "allowed_in": "Raman", "gruneisen_parameter": 1.53, "slope_cm-1_per_GPa": 4.5, "kinetic_energy_and_motion": "O 49%, Sr 48%"}, {"frequency_cm-1": 220, "symmetry": "A2g", "allowed_in": "neither Raman nor infrared", "gruneisen_parameter": 2.12, "slope_cm-1_per_GPa": 6.7, "kinetic_energy_and_motion": "O 76%, B 20%; shifts BO₃ groups"}, {"frequency_cm-1": 236, "symmetry": "Eu", "allowed_in": "infrared", "gruneisen_parameter": 0.88, "slope_cm-1_per_GPa": 3.0, "kinetic_energy_and_motion": "O 83%; turns BO₃ groups"}, {"frequency_cm-1": 240, "symmetry": "A1g", "allowed_in": "Raman", "gruneisen_parameter": 2.52, "slope_cm-1_per_GPa": 8.7, "kinetic_energy_and_motion": "O 78%, B 20%; shifts BO₃ groups"}, {"frequency_cm-1": 243, "symmetry": "Eu", "allowed_in": "infrared", "gruneisen_parameter": 1.5, "slope_cm-1_per_GPa": 5.2, "kinetic_energy_and_motion": "O 67%, Sr 25%"}, {"frequency_cm-1": 272, "symmetry": "A2u", "allowed_in": "infrared", "gruneisen_parameter": 1.87, "slope_cm-1_per_GPa": 7.3, "kinetic_energy_and_motion": "O 98%; turns BO₃ groups"}, {"frequency_cm-1": 275, "symmetry": "Eu", "allowed_in": "infrared", "gruneisen_parameter": 1.61, "slope_cm-1_per_GPa": 6.3, "kinetic_energy_and_motion": "O 81%; shifts BO₃ groups"}, {"frequency_cm-1": 281, "symmetry": "Eg", "allowed_in": "Raman", "gruneisen_parameter": 1.67, "slope_cm-1_per_GPa": 6.7, "kinetic_energy_and_motion": "O 79%; shifts BO₃ groups"}, {"frequency_cm-1": 282, "symmetry": "A2g", "allowed_in": "neither Raman nor infrared", "gruneisen_parameter": 1.49, "slope_cm-1_per_GPa": 6.0, "kinetic_energy_and_motion": "O 100%; turns BO₃ groups"}, {"frequency_cm-1": 296, "symmetry": "A1g", "allowed_in": "Raman", "gruneisen_parameter": 1.45, "slope_cm-1_per_GPa": 6.2, "kinetic_energy_and_motion": "O 96%; turns BO₃ groups"}, {"frequency_cm-1": 301, "symmetry": "A1u", "allowed_in": "neither Raman nor infrared", "gruneisen_parameter": 1.6, "slope_cm-1_per_GPa": 7.0, "kinetic_energy_and_motion": "O 97%; turns BO₃ groups"}, {"frequency_cm-1": 305, "symmetry": "Eu", "allowed_in": "infrared", "gruneisen_parameter": 1.37, "slope_cm-1_per_GPa": 6.0, "kinetic_energy_and_motion": "O 89%; turns BO₃ groups"}, {"frequency_cm-1": 312, "symmetry": "Eg", "allowed_in": "Raman", "gruneisen_parameter": 1.22, "slope_cm-1_per_GPa": 5.5, "kinetic_energy_and_motion": "O 86%; shifts BO₃ groups"}, {"frequency_cm-1": 593, "symmetry": "Eg", "allowed_in": "Raman", "gruneisen_parameter": 0.28, "slope_cm-1_per_GPa": 2.4, "kinetic_energy_and_motion": "O 93%; bends BO₃ groups"}, {"frequency_cm-1": 601, "symmetry": "Eu", "allowed_in": "infrared", "gruneisen_parameter": 0.31, "slope_cm-1_per_GPa": 2.7, "kinetic_energy_and_motion": "O 93%; bends BO₃ groups"}, {"frequency_cm-1": 603, "symmetry": "Eg", "allowed_in": "Raman", "gruneisen_parameter": 0.29, "slope_cm-1_per_GPa": 2.5, "kinetic_energy_and_motion": "O 93%; bends BO₃ groups"}, {"frequency_cm-1": 613, "symmetry": "Eu", "allowed_in": "infrared", "gruneisen_parameter": 0.35, "slope_cm-1_per_GPa": 3.1, "kinetic_energy_and_motion": "O 95%; bends BO₃ groups"}, {"frequency_cm-1": 706, "symmetry": "A2u", "allowed_in": "infrared", "gruneisen_parameter": -0.25, "slope_cm-1_per_GPa": -2.5, "kinetic_energy_and_motion": "B 80%, O 20%; bends BO₃ groups"}, {"frequency_cm-1": 733, "symmetry": "A1u", "allowed_in": "neither Raman nor infrared", "gruneisen_parameter": -0.09, "slope_cm-1_per_GPa": -0.9, "kinetic_energy_and_motion": "B 78%, O 22%; bends BO₃ groups"}, {"frequency_cm-1": 752, "symmetry": "A2g", "allowed_in": "neither Raman nor infrared", "gruneisen_parameter": -0.01, "slope_cm-1_per_GPa": -0.1, "kinetic_energy_and_motion": "B 79%, O 21%; bends BO₃ groups"}, {"frequency_cm-1": 770, "symmetry": "A1g", "allowed_in": "Raman", "gruneisen_parameter": 0.07, "slope_cm-1_per_GPa": 0.8, "kinetic_energy_and_motion": "B 79%, O 21%; bends BO₃ groups"}, {"frequency_cm-1": 891, "symmetry": "A2u", "allowed_in": "infrared", "gruneisen_parameter": 0.24, "slope_cm-1_per_GPa": 3.1, "kinetic_energy_and_motion": "O 100%; stretches B–O symmetrically"}, {"frequency_cm-1": 899, "symmetry": "A2g", "allowed_in": "neither Raman nor infrared", "gruneisen_parameter": 0.26, "slope_cm-1_per_GPa": 3.4, "kinetic_energy_and_motion": "O 100%; stretches B–O symmetrically"}, {"frequency_cm-1": 907, "symmetry": "A1u", "allowed_in": "neither Raman nor infrared", "gruneisen_parameter": 0.26, "slope_cm-1_per_GPa": 3.4, "kinetic_energy_and_motion": "O 100%; stretches B–O symmetrically"}, {"frequency_cm-1": 907, "symmetry": "A1g", "allowed_in": "Raman", "gruneisen_parameter": 0.27, "slope_cm-1_per_GPa": 3.5, "kinetic_energy_and_motion": "O 100%; stretches B–O symmetrically"}, {"frequency_cm-1": 1203, "symmetry": "Eg", "allowed_in": "Raman", "gruneisen_parameter": 0.21, "slope_cm-1_per_GPa": 3.6, "kinetic_energy_and_motion": "B 75%, O 25%; stretches B–O antisymmetrically"}, {"frequency_cm-1": 1205, "symmetry": "Eu", "allowed_in": "infrared", "gruneisen_parameter": 0.25, "slope_cm-1_per_GPa": 4.4, "kinetic_energy_and_motion": "B 78%, O 22%; stretches B–O antisymmetrically"}, {"frequency_cm-1": 1233, "symmetry": "Eg", "allowed_in": "Raman", "gruneisen_parameter": 0.21, "slope_cm-1_per_GPa": 3.7, "kinetic_energy_and_motion": "B 74%, O 25%; stretches B–O antisymmetrically"}, {"frequency_cm-1": 1238, "symmetry": "Eu", "allowed_in": "infrared", "gruneisen_parameter": 0.22, "slope_cm-1_per_GPa": 3.9, "kinetic_energy_and_motion": "B 75%, O 25%; stretches B–O antisymmetrically"}], "bulk_modulus_GPa": 70, "percent_change_of_axes_for_1_percent_of_volume": {"a": 0.12, "c": 0.75}}, "structure": {"cell": {"a": 9.055, "c": 12.534}, "sites": [["Sr", "18e", 0.3547, 0, 0.25], ["B", "12c", 0, 0, 0.1156], ["O", "36f", 0.01, 0.1581, 0.3857]], "relaxed_in": "r²SCAN", "starting_structure": "a measured one from the Crystallography Open Database"}, "ground_state": {"method": "r²SCAN", "program": "dft", "energy_above_hull_meV_per_atom": 0, "magnetic_order": "none"}, "notes_on_the_results": {"notes": ["A separate calculation of its harmonic spectrum, by frozen waves, found no imaginary mode at its own wavevectors."]}, "run_times": {"this_property": ["r²SCAN relaxation in a fixed cell, 5 runs (22 atoms, 128 k-points): from 7 s (1 step) to 14 s (5 steps) on 16 vCPUs (AMD EPYC), summing to 49 s.", "r²SCAN DFPT Γ-point phonons with their ground state, 3 runs (22 atoms, 32 k-points): 24 to 27 s each on 16 vCPUs (AMD EPYC), summing to 77 s.", "Together these used 34 vCPU-minutes."]}}